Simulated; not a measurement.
{"formula": "Ca2TiVO6", "space_group": "P2_1/c", "property": "electronic permittivity and Born charges", "method": {"name": "HSE06 perturbation theory, with the ions held, on the structure from r²SCAN+U (U = 1.4 eV on Ti and 1 eV on V), in its magnetic order", "program": "dft", "known_error": "In our tests of HSE06 on 15 magnetic insulators, beside four in which it gave no value or didn't finish, the electronic permittivity was typically 6% from the measured one, and no crystal's mean error was much over 10%, except in two compounds of Eu, whose values were 20 and 51% too high."}, "notes": ["The indices and the reflectance, at normal incidence, hold well below the gap and above the vibrations, and the polarisability is by Clausius and Mossotti's relation. A single permittivity is a mean over directions, and the single index and the reflectance follow from the mean electronic permittivity. The principal indices are listed lowest first, and the birefringence is their spread.", "Tensors have x along a and y in the plane of a and b, and a Born tensor is that of the atom at its site's listed position, with a row for each direction of the field. An element's sites are numbered in the structure's order.", "The remaining notes are on the crystal's structure and ground state.", "r²SCAN+U can choose the wrong magnetic order, or give one to a crystal that really has none.", "A U can give moments to a compound with one d electron that really has none, as it does the metal SrVO₃, and VO₂, whose ions really pair."], "caution": "Some of these results are doubtful; see the notes after them.", "values": {"electronic_permittivity": 5.43, "refractive_index": 2.33, "principal_refractive_indices": [2.304, 2.333, 2.355], "birefringence": 0.051, "reflectance_below_the_gap": 0.16, "electronic_polarisability_Å3_per_formula_unit": 15.6, "electronic_permittivity_tensor": [[5.34, 0, 0.06], [0, 5.55, 0], [0.06, 0, 5.41]], "born_charges_e": [{"site": "Ca", "mean": 2.44, "tensor": [[2.43, -0.02, 0.02], [0.34, 2.46, 0.03], [0.02, 0, 2.41]]}, {"site": "Ti", "mean": 6.83, "tensor": [[6.68, 0.63, -0.7], [-0.5, 6.95, 0], [0.78, 0.03, 6.87]]}, {"site": "V", "mean": 6.38, "tensor": [[6.35, 1.28, 0.79], [0.27, 6.89, 0.18], [-0.33, -0.05, 5.91]]}, {"site": "O1", "mean": -2.97, "tensor": [[-3.48, 1.64, 0.06], [1.58, -3.67, -0.14], [-0.05, -0.11, -1.77]]}, {"site": "O2", "mean": -3.12, "tensor": [[-3.56, -1.87, -0.12], [-1.81, -3.92, -0.14], [-0.04, -0.14, -1.87]]}, {"site": "O3", "mean": -2.95, "tensor": [[-1.91, -0.04, 0], [0.11, -1.79, -0.06], [-0.15, -0.02, -5.15]]}]}, "structure": {"cell": {"a": 5.338, "b": 5.386, "c": 9.305, "beta": 124.91}, "sites": [["Ca", "4e", 0.2422, 0.0391, 0.749], ["Ti", "2a", 0, 0, 0], ["V", "2d", 0.5, 0, 0.5], ["O", "4e", 0.1687, 0.2113, 0.461], ["O", "4e", 0.2622, 0.7181, 0.4633], ["O", "4e", 0.3209, 0.0178, 0.2488]], "relaxed_in": "r²SCAN+U (U = 1.4 eV on Ti and 1 eV on V)", "starting_structure": "a calculated one from the Alexandria database"}, "ground_state": {"method": "r²SCAN+U", "program": "dft", "energy_above_hull_meV_per_atom": 7, "magnetic_order": "ferromagnetic"}, "notes_on_the_results": {"notes": ["Where the gap without exact exchange is narrow or closed, as it is here, HSE06's electronic permittivity can be far off.", "The structure's stability wasn't tested in HSE06. In r²SCAN+U a vibration at Γ is imaginary, at 92i cm⁻¹."]}, "run_times": {"this_property": ["HSE06 single point (20 atoms, 36 k-points, spin-polarised): 4.5 min on 16 vCPUs (Intel Xeon).", "HSE06 DFPT permittivity and Born charges with their ground state (20 atoms, 36 k-points, further k-points of its own for the field's response, spin-polarised): 5.4 min on 32 vCPUs (AMD EPYC).", "Together these used 4.1 vCPU-hours."]}}